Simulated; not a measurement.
{"formula": "BaV2O5(SeO3)", "space_group": "Pnma", "property": "band gap", "method": {"name": "HSE06, without phonons or spin–orbit coupling, but for the values that name the coupling", "program": "dft", "known_error": "In our tests on 25 oxides of early transition metals to which it gave 2 to 4 eV, HSE06 missed the measured gap, mostly an edge of absorption, by 0.4 eV on average, and was usually too wide."}, "notes": ["Coordinates of k are in the reciprocal axes of the conventional cell."], "structure": {"cell": {"a": 14.051, "b": 5.366, "c": 9.02}, "sites": [["Ba", "4c", 0.0784, 0.25, 0.199], ["V", "4c", 0.2868, 0.25, 0.4404], ["V", "4c", 0.3391, 0.25, 0.0313], ["Se", "4c", 0.1021, 0.25, 0.7798], ["O", "4c", 0.2754, 0.25, 0.1878], ["O", "4c", 0.3043, 0.25, 0.614], ["O", "4c", 0.451, 0.25, 0.079], ["O", "4c", 0.4851, 0.25, 0.7373], ["O", "8d", 0.112, 0.0041, 0.9061], ["O", "8d", 0.1932, 0.0133, 0.4226]], "relaxed_in": "r²SCAN", "starting_structure": "a measured one from the Crystallography Open Database"}, "values": {"band_gap_eV": 3.25, "gap_type": "indirect", "valence_top_at": "zone-boundary point k = (0, 0.5, 0.5)", "conduction_bottom_at": "Γ", "least_direct_gap_eV": 3.32, "least_direct_gap_at": "Γ", "band_gap_with_spin_orbit_eV": 3.25}, "measured": ["Measured: band gap 2.13 eV (powder, UV-vis diffuse reflectance)."], "ground_state": {"method": "r²SCAN", "program": "dft", "energy_above_hull_meV_per_atom": 0, "band_gap_eV": 2.13, "magnetic_order": "none"}, "notes_on_the_results": {"notes": ["Spin–orbit coupling doesn't change the gap in r²SCAN on this structure, and so is taken not to change HSE06's."]}, "run_times": {"this_property": ["HSE06 single point with band energies (48 atoms, 20 k-points, bands at 6 k-points): 68 s on 32 vCPUs (AMD EPYC).", "r²SCAN+SOC single point with band energies (48 atoms, 16 k-points, with a search for the band edges over many further k-points): 1.8 min on 16 vCPUs (Intel Xeon).", "Together these used 66 vCPU-minutes.", "Of these, the runs added for a study of the band edges with spin–orbit coupling (methods run: r²SCAN+SOC) used 29 vCPU-minutes.", "A calculation may also rest on runs that weren't added for it."]}}